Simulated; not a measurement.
{"formula": "CdGaSbSe", "space_group": "R3m", "property": "point defect", "of": {"defect": "Sb vacancy"}, "method": {"name": "r²SCAN+rVV10 supercell at one k-point, searched from several starting structures in PBEsol, corrected for its size, and set against HSE06's band edges", "program": "VASP 6.6.1, with our DFT code for the band edges and the permittivity, and pydefect 0.10.1 for the correction", "known_error": "Seven anion vacancies' levels were 0.6 eV from measured ones on average; formation energies were 0.5 eV off for Schottky and Frenkel pairs, nearly all in halides, and a like calculation of neutral oxygen vacancies was 0.8 eV off."}, "notes": ["Charges from +3 to −3 were calculated, in a supercell of 48 atoms whose images lie 11.4 Å apart. There, at one mean-value k-point, away from Γ, VASP relaxed 19 defect structures with PBEsol, and then, with r²SCAN+rVV10, the best at each charge that the defect held. A relaxation stops, often at its first step in the second functional, once it is predicted to gain under 4 meV more in the first or 8 meV in the second, and that gain is counted. One that runs out of steps may have up to 50 meV left. The size correction (after Kumagai and Oba) uses a static permittivity of 12.5 to 12.9 by axis.", "The remaining notes are on the crystal's structure and ground state.", "Without spin–orbit coupling, a narrow gap in r²SCAN+rVV10 of a compound of Sb, Te, Hg or Tl can be too wide as well as too narrow.", "With spin–orbit coupling a gap in r²SCAN+rVV10 is usually too narrow, so it needn't be nearer the real one than the gap without."], "caution": "Some of these results are doubtful; see the notes after them.", "values": {"host_band_gap_eV": 0.97, "stable_charges": [1, -1, -3], "further_charges_may_be_stable": true, "transition_levels": [{"charges": "+1/-1", "above_valence_band_eV": 0.31, "below_conduction_band_eV": 0.66}, {"charges": "-1/-3", "above_valence_band_eV": 0.74, "below_conduction_band_eV": 0.23}], "formation_energy_with_fermi_level_at_valence_band_top_eV": {"+3": 2.45, "+2": 2.7, "+1": 2.44, "-1": 3.06, "-2": 3.92, "-3": 4.54}, "formation_energy_with_fermi_level_in_mid_gap_eV": 2.58, "growth_for_these_energies": {"favours_the_defect": "most", "chemical_potentials_from_elements_at_0_K_eV": {"Sb": -0.41}, "in_equilibrium_with": ["the phases into which the crystal would decompose, in its place", "elemental Ga", "solid GaSb from the Materials Project"]}, "opposite_growth": {"chemical_potentials_from_elements_at_0_K_eV": {"Sb": 0.0}, "in_equilibrium_with": ["the phases into which the crystal would decompose, in its place", "elemental Sb"], "adds_to_formation_energy_eV": 0.41}, "capture_of_a_carrier": {"charge_before": -3, "captures": "hole", "zero_phonon_line_eV": 0.62, "relaxation_energy_eV": 0.15, "mean_phonon_energy_meV": 16, "huang_rhys_factor": 9.5, "classical_barrier_to_nonradiative_capture_eV": 0.37, "emission_peak_if_radiative_eV": 0.47, "emission_width_at_300_K_eV": 0.21}}, "structure": {"cell": {"a": 4.305, "c": 21.238}, "sites": [["Cd", "3a", 0, 0, 0], ["Ga", "3a", 0, 0, 0.4956], ["Sb", "3a", 0, 0, 0.8692], ["Se", "3a", 0, 0, 0.3799]], "relaxed_in": "r²SCAN+rVV10", "starting_structure": "a guess, made by putting other elements into a structure that a learned potential had relaxed, and scaling its cell"}, "ground_state": {"method": "r²SCAN+rVV10", "program": "our DFT code", "energy_above_hull_meV_per_atom": 13, "magnetic_order": "none"}, "notes_on_the_results": {"notes": ["Aligned by the mean electrostatic potential, HSE06's valence-band top lies 0.16 eV below r²SCAN+rVV10's, and its conduction-band bottom 0.22 eV above r²SCAN+rVV10's, whose gap is 0.59 eV with the supercell's settings. These values leave out spin–orbit coupling, which narrows the ground state's gap by 0.20 eV. Unless it is said below, a deep level stays put while those edges move, so its depth changes by that edge's shift.", "The level (+1/−1) takes more than one electron at once (negative U), and there the charge 0 lies 0.28 eV higher by a hydrogen-like estimate. The level (−1/−3) takes more than one electron at once (negative U), and there the charge −2 lies 0.12 eV higher.", "At a charge of +1, its 3 nearest Ga (at first 2.63 Å away) move by up to 0.6 Å outwards and 0.5 Å inwards, and its nearest Cd (at first 2.78 Å away) moves about 0.75 Å outwards. At a charge of −1, one Ga atom nearby moves 1.3 Å towards the site, and then has 1 Se at 2.57 Å, 2 Ga at 2.71 Å and 2 Sb at 3.00 to 3.03 Å. At a charge of −3, one Ga atom nearby moves 2.7 Å, into the empty site, and then has 2 Ga at 2.44 Å and 1 Cd at 2.57 Å.", "At a charge of +3 it or the atoms near it can rearrange, but the best such structure that was found misses being stable by 0.01 eV where it comes nearest: its 3 nearest Ga (at first 2.63 Å away) move about 0.55 Å outwards, and its nearest Cd (at first 2.78 Å away) moves about 0.75 Å outwards.", "These energies put the crystal 13 meV per atom above its competing phases of other formulas, which is within the functional's error, so it is taken as level with them, which narrows the chemical potentials' range or fixes them.", "At a charge of −3 the defect can capture a hole from the valence-band top, which frees 0.62 eV. The atoms then move, by 2.6 amu^½ Å in mass-weighted distance, and give 0.15 eV to phonons, so the emission peaks at 0.47 eV. Of that relaxation, 0.04 eV is the correction for the cell's size, mostly for the ions' polarisation beyond it. The motion and its forces are only those within the cell. By the forces that set off that motion, the phonons' mean energy is 16 meV, and so the Huang–Rhys factor is 9.5. That makes the band 0.11 eV wide at half its height in the cold, and 0.21 eV at 300 K. The two states' parabolas cross 0.37 eV up, which is the classical barrier to capture without light. Any error in HSE06's gap passes into these energies. This capture is at the level (−2/−3), 0.62 eV above the valence-band top and 0.35 eV below the conduction-band bottom. That isn't among the levels above, since the state at a charge of −2 misses being stable by 0.12 eV where it comes nearest. In that state, with one unpaired electron and 35% of the atoms' spin on one Ga and one Cd, one Ga atom nearby moves 2.7 Å, into the empty site, and then has 2 Ga at 2.47 Å and 1 Cd at 2.71 Å. Stiff modes rule the phonons' mean energy, so the Huang–Rhys factor is a lower bound. In our tests in GaN, this method's emission peaks were 0.15 to 0.9 eV too low.", "That near the conduction-band bottom, and at so high a charge, (−1/−3) may not lie in the gap at all, given the error of the correction for the cell's size.", "With the Fermi level at the valence-band top, Se on Sb's site and a distant vacancy of Se together cost 0.9 eV less, so there this vacancy may turn into such a pair.", "The size correction reaches 1.7 eV, so the energy at a charge of −3 is less sure. At a charge of −3 it has in effect become Ga on Sb's site beside a vacancy of Ga. No barrier to that change was calculated, so a plain vacancy may persist, with other levels. Only the nearest neighbours are listed, so longer bonds may be left out."]}, "run_times": {"this_property": ["Our DFT code, r²SCAN single point, 2 runs (4 atoms): 6 s (108 k-points) and 8 s (392 k-points) on 4 vCPUs (AMD EPYC).", "Our DFT code, r²SCAN single point with band energies, 4 runs (4 atoms, 196 k-points): from 7 s (bands at 21 k-points) to 24 s (bands at 150 k-points) on 4 vCPUs (AMD EPYC), summing to 47 s.", "Our DFT code, HSE06 single point with band energies (4 atoms, 196 k-points, bands at 3 k-points): 65 s on 16 vCPUs (AMD EPYC).", "Our DFT code, r²SCAN single point with band energies (4 atoms, 196 k-points, bands at 4 k-points): 8 s on 4 vCPUs (AMD EPYC).", "Our DFT code, r²SCAN DFPT Γ-point phonons, permittivity and Born charges with their ground state (4 atoms, 392 k-points, further k-points of its own for the field's response): 49 s on 16 vCPUs (AMD EPYC).", "pydefect, finite-size charge corrections, 24 runs: 2 to 3 s each on 4 vCPUs, summing to 59 s.", "Its runs, timed or not, include those on the perfect crystal, and any on an element, but not those behind its hull of competing phases."]}}